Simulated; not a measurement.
{"property": "formation energy and charge levels of a defect in a 2D semiconductor or insulator", "host": "monolayer InSe (GaSe type)", "formula": "InSe", "defect": "Te on a site of Se beside a vacancy on a site of Se in the same plane of atoms", "symbol": "Te_Se–v_Se", "series": ["Atoms on a site of Se, beside a vacancy on a site of Se in the same plane of atoms, in monolayer InSe, with what is put in changing", "Monolayers with Te on the site of an anion beside a vacancy on the site of an anion in the same plane of atoms, with the host changing"], "method": "Plane-wave PAW DFT in our DFT code, on a free-standing monolayer that repeats only in its plane, with no symmetry and no vibrations. r²SCAN+rVV10 made 78 rough relaxations in a cell of 36 sites at one k-point, from different sites, remade bonds, random moves and net spins, and from the lowest neutral shapes among 120 relaxations in a learned potential. The search had no starts from the learned potential PET-MAD. In 3,051 other cases its starts gave a neutral form over 0.1 eV (4% of a typical gap) below the other first starts' in 1.0%, and such a form of another defect in 2.4%. That test covered only neutral states. r²SCAN+rVV10 relaxed the lowest few at each charge in the main cell of 144 sites at Γ, and HSE06, which has no dispersion here, relaxed the lowest few of those, and each charge's shape at the next. r²SCAN+rVV10 also tried HSE06's lowest. rev-vdW-DF2 relaxed only r²SCAN+rVV10's lowest, or failing that HSE06's. Each of these three functionals has its own lattice, which is held. Forces were brought under 0.025 eV/Å. The charges from −2 to +2 were tried. The screened hybrid is a single point on HSE06's structure. It is r²SCAN with a share of exact exchange that follows the sheet's calculated screening, from 14% at short range to 100% at long range. Spin–orbit coupling is only in the values that name it, which are single points with any moment along the normal. Each listed charge's lowest state in the main cell was tested by our DFT code's search for lower electronic states. A charged cell is corrected to a lone defect by our own form of the dielectric-slab correction (after Komsa and others, Phys. Rev. X 4, 031044), with r²SCAN+rVV10's static polarisabilities and the far atoms' potentials.", "lab_check_and_known_error": "This kind missed its lab check for levels, sites and ionisation energies, and passed it for the type of doping. The levels were measured by tunnelling in Mo and W dichalcogenides on substrates, while these sheets are free, and are themselves uncertain by 0.1 to 0.35 eV. With spin–orbit shifts added, HSE06's one-electron levels missed 21 measured depths by 0.30 eV on average (14% of the gap, against a mark of 10%), mostly by being shallower, and ordered 87% of clearly different pairs rightly. Its charge transition levels missed 12 by 0.29 eV (15%), the screened hybrid's by 0.27 (14%), and both ordered only 55% rightly. HSE06 had the measured type of doping in 24 of 26 cases, and the site, shape or spin in 10 of 14, some of them measured on thicker crystals, and two hosts' ionisation energies missed by 3% on average. Before doubtful measurements were set aside those were 25 of 29, 10 of 15 and, for three hosts, 6%. No formation energy was checked against a measurement. In r²SCAN+rVV10, and mostly in Mo and W dichalcogenides, a cell about twice as large moved formation energies and levels by 0.02 eV on average (under 1% of the mean energy or gap), though a shallow carrier's can move by 0.2. In that functional VASP repeated 49 formation energies to 0.02 eV on average (0.7% of their mean size), and 99 levels to under 0.01 eV (0.3% of the gap). In 59 cases from across this kind, a search with three times the starts found an HSE06 state that was over 0.1 eV lower (4% of a typical gap) at 10 of 195 charges, by up to 0.85 eV, though at none in a Mo or W dichalcogenide.", "definitions": "A defect counts as named while its guests stay near their sites and no other atom leaves its own by most of a bond. Other defects of the same atoms, such as swaps, weren't searched in full. Charge transition levels are thermodynamic, between the lowest shapes and spins found at each charge, and include the weakly screened energy of charging a sheet in vacuum. Of the band gaps, only the screened hybrid's and G₀W₀'s have that energy too, so a level just beyond another method's edge (a negative depth) can be inside a free sheet's gap. The screened hybrid's depths can be a few tenths of an eV too large, as its gap is mostly wider than G₀W₀'s and lacks spin–orbit coupling. A substrate or a dielectric would narrow the gap, and make donors and acceptors shallower. A carrier spreads over the cell if its mean weight on the outer half of the atoms is over 60% of that on all. A charge that is only such a carrier isn't counted, and a method that doesn't hold a charge has no value for its levels. A defect that is positive at mid-gap acts as a donor, and one that is negative as an acceptor, while a neutral one may still be a deep trap. There two charges are given where a level lies within 0.1 eV, and a neutral defect's spread carrier counts as given up. The screening length is 2π times the in-plane polarisability. One-electron levels are Kohn–Sham eigenvalues above that method's valence band, aligned by the far atoms with no charge correction. They're among the ten bands on either side of the last filled one, less those that spread over the cell. Without spin or spin–orbit coupling each holds two electrons. HSE06's solid reservoirs have r²SCAN+rVV10's cells, which are scaled to its own minimum unless they hold layers, chains or molecules. In a limit that is rich in one of the host's elements, the monolayer sets the other's, and no further compound is considered. A method in which the monolayer is unstable against its elements has no such limits. Heights count from the bent sheet, and nearest atoms are in Å from the defect's middle, with z along the normal. Moments are Hirshfeld's. A small v is a vacancy.", "notes": ["In HSE06 the charge +2 is stable over less than 0.15 eV, which is within the method's error.", "In HSE06 the charge -1 is stable over less than 0.15 eV, which is within the method's error."], "host_values": {"lattice_constants_Å": {"HSE06": [4.039], "r²SCAN+rVV10": [4.007], "rev-vdW-DF2": [4.049]}, "bonds_in_HSE06_Å": {"In–Se": [2.65], "In–In": [2.8]}, "band_gap_eV": {"HSE06": 2.27, "screened hybrid": 3.18, "r²SCAN+rVV10": 2.07, "rev-vdW-DF2": 1.46, "r²SCAN+rVV10 with spin–orbit coupling": 2.05, "G₀W₀ from r²SCAN, on HSE06's structure": 3.02}, "valence_band_from_the_vacuum_eV": {"HSE06": -6.43, "screened hybrid": -6.95, "r²SCAN+rVV10": -6.27, "rev-vdW-DF2": -6.16, "r²SCAN+rVV10 with spin–orbit coupling": -6.24}, "static_screening_length_in_r²SCAN+rVV10_Å": 40.1, "carriers_trapped_by_the_perfect_sheet": {"about": "In the same cells and methods, the sheet with no defect was searched for a pair of holes or of electrons that traps itself, from joined atoms and broken bonds, and in HSE06 for a single carrier, from a few distortions. A positive depth means that they are lower trapped than in the band, and a negative one that the state is metastable. No barrier to trapping was calculated, and none of this was checked against a measurement.", "states": [{"carriers": "a hole", "structure_in_HSE06": "No bond is made or broken. The largest moment is 0.09 μB, on Se.", "transition": "(+1/0)", "above_the_valence_band_eV": {"HSE06": -0.24, "screened hybrid": 0.2}}, {"carriers": "two holes", "structure_in_HSE06": "One In lies 1.09 Å outwards from a site of In, with 3 Se at 2.52 Å. One In lies 1.09 Å outwards from a site of In, with 3 Se at 2.52 Å. Those two sites are 2.80 Å apart, one above the other.", "transition": "(+2/0)", "above_the_valence_band_eV": {"HSE06": -0.41, "screened hybrid": -0.05, "r²SCAN+rVV10": -0.74}}]}, "formation_energy_eV_per_formula_unit": {"HSE06": -1.29, "r²SCAN+rVV10": -1.2, "rev-vdW-DF2": -0.89}}, "formation_energy_when_neutral_eV": {"from solid Te (P3_121) and solid Se (P3_121)": {"HSE06": 2.87, "r²SCAN+rVV10": 2.83, "rev-vdW-DF2": 2.38}, "on the two limits": "They are lower bounds, since a guest's own compounds with the host's elements may form first, which can raise them by several eV.", "In-rich, with Te from solid Te (P3_121)": {"HSE06": 0.29, "r²SCAN+rVV10": 0.44, "rev-vdW-DF2": 0.61}, "Se-rich, with Te from solid Te (P3_121)": {"HSE06": 2.87, "r²SCAN+rVV10": 2.83, "rev-vdW-DF2": 2.38}}, "energy_to_part_it_into_its_two_neutral_defects_eV": {"HSE06": 0.07, "r²SCAN+rVV10": 0.07, "rev-vdW-DF2": 0.06}, "charge_with_the_Fermi_level_at_mid_gap": {"HSE06": "0", "screened hybrid": "0", "r²SCAN+rVV10": "0", "rev-vdW-DF2": "0"}, "charges_stable_within_the_gap": {"HSE06": [2, 1, 0, -1], "screened hybrid": [2, 1, 0, -1]}, "charge_transition_levels": [{"transition": "(+2/+1)", "from_the_vacuum_eV": {"HSE06": -6.36, "screened hybrid": -6.49, "r²SCAN+rVV10": -6.59, "rev-vdW-DF2": -6.57, "r²SCAN+rVV10 with spin–orbit coupling": -6.58}, "above_the_valence_band_eV": {"HSE06": 0.07, "screened hybrid": 0.46, "r²SCAN+rVV10": -0.32, "rev-vdW-DF2": -0.41, "r²SCAN+rVV10 with spin–orbit coupling": -0.34}, "below_the_conduction_band_eV": {"HSE06": 2.19, "screened hybrid": 2.72, "r²SCAN+rVV10": 2.39, "rev-vdW-DF2": 1.88, "r²SCAN+rVV10 with spin–orbit coupling": 2.39}}, {"transition": "(+1/0)", "from_the_vacuum_eV": {"HSE06": -6.08, "screened hybrid": -6.13, "r²SCAN+rVV10": -6.18, "rev-vdW-DF2": -6.15, "r²SCAN+rVV10 with spin–orbit coupling": -6.17}, "above_the_valence_band_eV": {"HSE06": 0.36, "screened hybrid": 0.81, "r²SCAN+rVV10": 0.09, "rev-vdW-DF2": 0.0, "r²SCAN+rVV10 with spin–orbit coupling": 0.07}, "below_the_conduction_band_eV": {"HSE06": 1.91, "screened hybrid": 2.37, "r²SCAN+rVV10": 1.98, "rev-vdW-DF2": 1.46, "r²SCAN+rVV10 with spin–orbit coupling": 1.97}}, {"transition": "(0/-1)", "from_the_vacuum_eV": {"HSE06": -4.29, "screened hybrid": -4.41, "r²SCAN+rVV10": -4.33, "rev-vdW-DF2": -4.44, "r²SCAN+rVV10 with spin–orbit coupling": -4.33}, "above_the_valence_band_eV": {"HSE06": 2.14, "screened hybrid": 2.54, "r²SCAN+rVV10": 1.94, "rev-vdW-DF2": 1.71, "r²SCAN+rVV10 with spin–orbit coupling": 1.91}, "below_the_conduction_band_eV": {"HSE06": 0.13, "screened hybrid": 0.64, "r²SCAN+rVV10": 0.13, "rev-vdW-DF2": -0.25, "r²SCAN+rVV10 with spin–orbit coupling": 0.13}}, {"transition": "(-1/-2)", "from_the_vacuum_eV": {"HSE06": -3.58, "screened hybrid": -3.62, "r²SCAN+rVV10": -3.56, "rev-vdW-DF2": -3.77, "r²SCAN+rVV10 with spin–orbit coupling": -3.56}, "above_the_valence_band_eV": {"HSE06": 2.86, "screened hybrid": 3.33, "r²SCAN+rVV10": 2.71, "rev-vdW-DF2": 2.39, "r²SCAN+rVV10 with spin–orbit coupling": 2.68}, "below_the_conduction_band_eV": {"HSE06": -0.59, "screened hybrid": -0.15, "r²SCAN+rVV10": -0.63, "rev-vdW-DF2": -0.93, "r²SCAN+rVV10 with spin–orbit coupling": -0.63}}], "agreement_of_the_methods": "HSE06, r²SCAN+rVV10 and rev-vdW-DF2 agree on the sign of the formation energy from the elements, and span 0.49 eV, or 17% of the largest. HSE06, screened hybrid, r²SCAN+rVV10 and rev-vdW-DF2 agree on its charge at mid-gap. From the vacuum, the 4 functionals' (+2/+1) levels span 0.23 eV, or 10% of HSE06's gap. From the vacuum, the 4 functionals' (+1/0) levels span 0.10 eV, or 4% of HSE06's gap. From the vacuum, the 4 functionals' (0/-1) levels span 0.15 eV, or 7% of HSE06's gap. From the vacuum, the 4 functionals' (-1/-2) levels span 0.21 eV, or 9% of HSE06's gap.", "states": [{"charge": 2, "method": "HSE06", "net_spin_μB": 0, "structure": "One Te lies 0.31 Å outwards and 0.07 Å sideways from a site of Se, with 3 In at 2.76, 2.85 and 2.90 Å. A site of Se is empty, and around it In–In is 4.86 and 4.95 (×2) Å, against 4.04 Å in the perfect sheet. The two sites are 4.04 Å apart, in one plane of atoms.", "Bader_charges_e": ["Te -0.52"], "one_electron_levels_in_the_gap_eV": {"HSE06": ["1.55: empty, 75% on In, 23% on Se"], "r²SCAN+rVV10 with spin–orbit coupling": ["1.10 (×2): empty", "1.92 (×2): empty", "1.96 (×2): empty", "2.00 (×2): empty"]}, "charge_correction_eV": 2.7, "nearest_atoms": ["Te 1.00 -1.72 2.93", "In -1.06 -1.09 1.21", "In 1.02 -4.21 1.45", "In 3.11 -0.58 1.40", "In -3.46 3.13 1.14", "In 1.48 3.14 1.16", "Se -3.01 5.19 2.63", "Se -5.03 1.71 2.63", "Se 1.02 5.21 2.64", "Se 3.06 -5.30 2.68", "Se 5.09 -1.77 2.66", "Se 3.08 1.77 2.65", "Se -3.09 -1.79 2.65", "Se -1.03 -5.32 2.68"]}, {"charge": 1, "method": "HSE06", "net_spin_μB": 1, "structure": "One Te lies 0.21 Å outwards and 0.23 Å sideways from a site of Se, with 3 In at 2.82, 2.84 and 2.87 Å. A site of Se is empty, and around it In–In is 3.59, 4.14 and 4.18 Å, against 4.04 Å in the perfect sheet. The two sites are 4.03 Å apart, in one plane of atoms.", "largest_moments_μB": ["In 0.22", "In 0.21", "In 0.08", "In 0.08", "In 0.07"], "Bader_charges_e": ["Te -0.56"], "one_electron_levels_in_the_gap_eV": {"HSE06": ["0.38: up, filled, 64% on In, 34% on Se", "2.11: up, empty, 68% on In, 32% on Se", "1.10: down, empty, 69% on In, 30% on Se"], "r²SCAN+rVV10 with spin–orbit coupling": ["0.19: filled", "0.62: empty", "1.71: empty", "1.82: empty", "2.00: empty"]}, "charge_correction_eV": 0.68, "nearest_atoms": ["Te 0.94 -1.65 2.83", "In -1.11 -0.44 1.29", "In 1.03 -4.17 1.45", "In -2.90 2.67 1.23", "In 3.14 -0.63 1.39", "In 1.27 2.93 1.14", "Se -2.90 4.98 2.54", "Se -2.99 -1.77 2.58", "Se -4.92 1.65 2.57", "Se 1.06 5.09 2.58", "Se 3.07 1.74 2.60", "Se 3.08 -5.32 2.68", "Se 5.13 -1.81 2.66", "Se -0.99 -5.35 2.68"]}, {"charge": 0, "method": "HSE06", "net_spin_μB": 0, "structure": "One Te lies 0.20 Å outwards and 0.24 Å sideways from a site of Se, with 3 In at 2.81, 2.85 and 2.87 Å. A site of Se is empty, and around it In–In is 3.25, 3.43 and 3.51 Å, against 4.04 Å in the perfect sheet. The two sites are 4.04 Å apart, in one plane of atoms. Of the host's atoms, these have drawn together: In–In from 4.04 to 3.25 Å.", "Bader_charges_e": ["Te -0.56"], "one_electron_levels_in_the_gap_eV": {"HSE06": ["0.02: filled, 63% on Se, 34% on In", "0.39: filled, 58% on In, 40% on Se", "2.15: empty, 65% on In, 35% on Se"], "r²SCAN+rVV10 with spin–orbit coupling": ["0.02 (×2): filled", "0.29 (×2): filled", "1.81 (×2): empty", "2.05 (×2): empty"]}, "nearest_atoms": ["Te 0.94 -1.65 2.81", "In -1.03 -0.19 1.32", "In -2.67 2.61 1.26", "In 0.84 2.69 1.25", "In 1.02 -4.14 1.42", "In 3.13 -0.64 1.38", "Se -2.88 4.97 2.53", "Se -2.91 -1.69 2.54", "Se 1.01 5.01 2.54", "Se -4.84 1.67 2.53", "Se 2.97 1.72 2.55", "Se 3.07 -5.31 2.66", "Se -0.98 -5.33 2.67", "Se 5.13 -1.82 2.66"]}, {"charge": -1, "method": "HSE06", "net_spin_μB": 1, "structure": "One Te lies 0.18 Å outwards and 0.31 Å sideways from a site of Se, with 3 In at 2.81, 2.84 and 2.94 Å. A site of Se is empty, and around it In–In is 2.98, 3.25 and 3.76 Å, against 4.04 Å in the perfect sheet. The two sites are 4.04 Å apart, in one plane of atoms. Of the host's atoms, these have drawn together: In–In from 4.04 to 2.98 Å and In–In from 4.04 to 3.25 Å.", "largest_moments_μB": ["In 0.25", "In 0.11", "In 0.11", "In 0.09", "Se 0.05"], "Bader_charges_e": ["Te -0.59"], "one_electron_levels_in_the_gap_eV": {"HSE06": ["0.06: up, filled, 63% on Se, 34% on In", "0.13: up, filled, 57% on Se, 35% on In, 8% on Te", "0.46: up, filled, 56% on In, 42% on Se", "1.54: up, filled, 64% on In, 34% on Se", "0.08: down, filled, 63% on Se, 34% on In", "0.16: down, filled, 55% on Se, 35% on In, 9% on Te", "0.59: down, filled, 59% on In, 39% on Se", "2.22: down, empty, 64% on In, 33% on Se"], "r²SCAN+rVV10 with spin–orbit coupling": ["0.07 (×2): filled", "0.15 (×2): filled", "0.42: filled", "0.51: filled", "1.43: filled", "1.89: empty"]}, "charge_correction_eV": 0.66, "nearest_atoms": ["Te 0.93 -1.62 2.85", "In -1.09 0.00 1.45", "In -2.80 2.44 1.38", "In 0.95 2.54 1.36", "In 1.02 -4.10 1.48", "In 3.15 -0.64 1.43", "Se -2.87 4.89 2.56", "Se -2.94 -1.74 2.62", "Se 1.07 4.97 2.56", "Se 3.08 -5.33 2.68", "Se 3.17 1.69 2.64", "Se -0.97 -5.35 2.70", "Se 5.16 -1.86 2.67", "Se -5.02 1.61 2.65"]}, {"charge": -2, "method": "HSE06", "net_spin_μB": 0, "structure": "One Te lies 0.20 Å outwards and 0.29 Å sideways from a site of Se, with 3 In at 2.81 (×2) and 3.02 Å. A site of Se is empty, and around it In–In is 2.88, 2.94 and 3.94 Å, against 4.04 Å in the perfect sheet. The two sites are 4.04 Å apart, in one plane of atoms. Of the host's atoms, these have drawn together: In–In from 4.04 to 2.88 Å and In–In from 4.04 to 2.94 Å.", "Bader_charges_e": ["Te -0.61"], "one_electron_levels_in_the_gap_eV": {"HSE06": ["0.17: filled, 59% on Se, 34% on In, 7% on Te", "0.31: filled, 54% on Se, 38% on In, 9% on Te", "0.67: filled, 56% on In, 41% on Se", "1.62: filled, 64% on In, 33% on Se"], "r²SCAN+rVV10 with spin–orbit coupling": ["0.01 (×2): filled", "0.05 (×2): filled", "0.18 (×2): filled", "0.31 (×2): filled", "0.64 (×2): filled", "1.56 (×2): filled"]}, "charge_correction_eV": 2.68, "nearest_atoms": ["Te 0.94 -1.62 2.93", "In -0.95 0.27 1.53", "In -2.91 2.38 1.48", "In 1.03 2.43 1.43", "In 1.01 -4.07 1.55", "In 3.14 -0.63 1.49", "Se -2.90 4.91 2.58", "Se 1.07 4.95 2.57", "Se -2.95 -1.74 2.71", "Se 3.09 -5.33 2.72", "Se -0.98 -5.36 2.75", "Se 3.30 1.69 2.72", "Se 5.18 -1.87 2.69"]}], "lowest_neutral_shapes_of_the_search": [{"method": "r²SCAN+rVV10, roughly, in the small cell", "above_the_lowest_eV": 0.0, "net_spin_μB": 0, "structure": "One Te lies 0.15 Å outwards and 0.23 Å sideways from a site of Se, with 3 In at 2.80 and 2.88 (×2) Å. A site of Se is empty, and around it In–In is 3.05, 3.81 and 3.87 Å, against 4.01 Å in the perfect sheet. The two sites are 4.02 Å apart, in one plane of atoms. Of the host's atoms, these have drawn together: In–In from 4.01 to 3.05 Å."}, {"method": "r²SCAN+rVV10, roughly, in the small cell", "above_the_lowest_eV": 0.0, "net_spin_μB": 0, "structure": "One Te lies 0.16 Å outwards and 0.20 Å sideways from a site of Se, with 3 In at 2.80 and 2.88 (×2) Å. A site of Se is empty, and around it In–In is 3.13, 3.55 and 3.62 Å, against 4.01 Å in the perfect sheet. The two sites are 4.01 Å apart, in one plane of atoms. Of the host's atoms, these have drawn together: In–In from 4.01 to 3.13 Å."}], "run_times": ["r²SCAN+rVV10 single point in our DFT code (36 atoms): 12 s on 4 vCPUs (AMD EPYC).", "r²SCAN+rVV10 rough relaxations of the search, up to eight in turn, in our DFT code, 16 runs (35 atoms): 71 to 1,156 s each on 4 vCPUs (AMD EPYC 9755).", "relaxations with a learned potential, and not DFT (35 atoms): 8 s on one shared H100.", "r²SCAN+rVV10 single point in our DFT code, 7 runs (143 to 144 atoms): 79 to 389 s each on 16 vCPUs (AMD EPYC, AMD EPYC 9755).", "r²SCAN+rVV10 relaxation in our DFT code, 9 runs (143 atoms): 322 to 1,003 s each on 16 vCPUs (AMD EPYC 9755).", "HSE06 single point in our DFT code (144 atoms): 15 s on one H200.", "HSE06 relaxation in our DFT code, 16 runs (143 atoms): 15 to 41 s each on one H100.", "HSE06 search for a lower electronic state in our DFT code, 5 runs (143 atoms): 50 to 65 s each on one H100.", "r²SCAN+rVV10 search for a lower electronic state in our DFT code, 4 runs (143 atoms): 453 to 827 s each on 16 vCPUs (AMD EPYC 9755).", "screened hybrid single point in our DFT code (144 atoms): 53 s on one H200.", "screened hybrid single point with a search for a lower electronic state in our DFT code, 5 runs (143 atoms): 73 to 182 s each on one H100.", "rev-vdW-DF2 single point in our DFT code (144 atoms): 48 s on 16 vCPUs (AMD EPYC).", "rev-vdW-DF2 relaxation with a search for a lower electronic state in our DFT code, 5 runs (143 atoms): 200 to 622 s each on 16 vCPUs (AMD EPYC 9755).", "r²SCAN+rVV10 spin–orbit single point in our DFT code (144 atoms): 18 s on one H200.", "r²SCAN+rVV10 spin–orbit single point with a search for a lower electronic state in our DFT code, 5 runs (143 atoms): 18 to 53 s each on one H100.", "r²SCAN+rVV10 search for a lower electronic state in our DFT code, in which at least one calculation stopped for want of memory (143 atoms): 347 s on 16 vCPUs (AMD EPYC 9755).", "r²SCAN+rVV10 search for a lower electronic state in our DFT code (143 atoms): 17 s on one H100."]}